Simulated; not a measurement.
{"film": "amorphous InGaZnO₄", "defect": "an oxygen vacancy", "method": "Plane-wave PAW DFT in VASP 6.6.1, with the potentials In_d, Ga_d_GW, Zn, O and H, at 450 eV, in a periodic amorphous cell of about 72 metal atoms, made self-consistent at the one k-point (¼, ¼, ¼). Each run begins with a rough one in PBEsol, which in a charged cell gives a BRMIX warning, as it starts from neutral atoms. Every run is a single point at a structure that r²SCAN relaxed in our DFT code, in a cell that a learned potential had quenched. A defect's structure is a minimum from a search about one site. It needn't be the lowest there, nor its charge the stable one. The cell has one defect for about 100 O, and a uniform background cancels any charge. Its O are matched to the perfect film's by the least movement, which also names any vacant site, and a distance from the defect is from the nearest of that site and its H. r²SCAN and LAK are meta-GGAs, and HSE06 is a screened hybrid. A quadrupole coupling, as NMR sees it, is C_Q = eQV_zz/h, where V_zz is the largest principal value in size of the electric field gradient at the nucleus, with the atoms at rest and no spin. η is that tensor's asymmetry, from 0 to 1, and near 1 the sign of C_Q means little. Q is 2.85783 for ²H, −25.58 for ¹⁷O, 772 for ¹¹⁵In, 107 for ⁷¹Ga and 122 for ⁶⁷Zn, in mb (Pyykkö, Mol. Phys. 116, 1328, 2018), the last good to 8%. The cores are frozen, so their polarisation is left out. The atoms described are any H, any hydroxyl's O, the nearest metal to any H on metal and, where electrons are trapped, the nearby metal or pair of metals whose spheres gain most s electrons in r²SCAN. Beside an H, those must also match the metals that hold the electrons in our DFT code. If that leaves no O or no metal, the most changed one is added, which is that within 4 Å whose 1s level the defect moves most, up or down. In, Ga and Zn count as bonded to O within 2.65, 2.35 and 2.5 Å, and to H within 2.45, 2.2 and 2.25, and H to O within 1.3.", "film's_making": "The film is modelled by 8 cubic, periodic and stoichiometric cells of 168 atoms, with no surface and no hydrogen of their own. A learned potential cooled each from a melt, at 10 K/ps from 1,900 to 700 K, at no pressure. r²SCAN relaxed the cells to zero pressure, though a cube keeps a shear stress of about 1 GPa, and aged them: it put a vacancy (neutral, and +2) or a proton at each O, or a hydride beside each metal atom, relaxed, undid that and relaxed again, and kept any form that was over 0.04 eV lower with no O–O or metal–metal bond. A wider search can still find lower ones. A sputtered or ALD film isn't made so, and its structure may differ.", "known_errors": "Against PySCF's r²SCAN with all electrons in 11 small molecules, the gradients at In, Ga and Zn were on average 10 to 12% too small with the usual potentials, and 2 to 4% with semicore ones, which free the next s and p shells. With either they were about 4% too small at O, and 3% too large at H. In four cells of amorphous InGaZnO₄, semicore potentials raised In's by 10%, Ga's by 9% and Zn's by 4%. No value here is corrected for that. In five defects' cells with the usual potentials, a cutoff of 600 eV or four k-points moved an element's in r²SCAN by under 1% on average. No larger cell was tried, and no second code has repeated a film.", "lab_check": "Against seven measured couplings of Zn, Ga and O in crystalline oxides and hydroxides, r²SCAN's median miss was 20%, which misses our bar of 15%, LAK's 20% and HSE06's 18%. r²SCAN's were 20 to 26% too small at three Ga, 43% at the one Zn, and up to 17% too large at three O. With semicore potentials, which we tried afterwards, its median miss was 18%. We found none at In or H, or in a film.", "series": "Quadrupole couplings: oxygen vacancies in amorphous InGaZnO₄", "cell": {"name": "cell 2, site 136", "atoms_with_no_defect": "In24 Ga24 Zn24 O96", "side_Å": 12.93, "film's_density_g/cm³": 5.84}, "charge": "+2", "metals_about_the_vacant_site_in_the_perfect_film": "GaZn2", "atoms_within_4_Å_of_the_defect_or_described_below,_by_their_numbers_in_this_cell,_xyz_in_Å": "the vacant site: 0.00 0.00 0.00; Zn 71: 1.70 -1.30 0.75; O 113: 1.70 -1.68 -1.20; O 165: -0.60 -2.87 -0.02; Zn 51: -2.71 0.45 1.12; O 95: 2.62 0.18 1.90; O 123: 0.59 2.68 1.86; O 138: -3.20 -0.87 -0.40; O 77: -0.14 -0.67 -3.27; Ga 32: 1.64 -0.77 -2.82; O 114: -1.88 0.85 2.77; Zn 49: -2.27 -2.43 -1.02; O 121: 2.32 0.88 -2.48; O 133: -3.08 1.78 -0.24; Ga 43: 0.83 -3.34 -1.06; Zn 52: 3.05 1.77 -1.02; O 92: 1.43 -2.27 2.56; Ga 35: 2.28 2.02 2.23; Zn 65: -0.45 1.89 3.42", "about_this_form": ["The film doesn't go back once this defect is undone, so its changes include a lasting rearrangement."], "nuclei": [{"nucleus": "¹⁷O of atom 92", "is": "the most changed O within 4 Å", "neighbours_(and_how_many_O_each_metal_has)": "Ga at 1.89 Å (4 O), Ga at 2.04 Å (5 O), Zn at 2.08 Å (4 O), Zn at 2.16 Å (4 O)", "from_the_defect_Å": 3.71, "in_the_perfect_film": "Ga at 1.80 Å (4 O), Zn at 1.90 Å (4 O), Zn at 1.95 Å (4 O)", "moved_from_there_Å": 1.19, "in_the_perfect_film_in_r²SCAN": {"C_Q_MHz": 5.0, "η": 0.41}, "C_Q_MHz": {"r²SCAN": 2.69, "LAK": 2.52, "HSE06": 2.83}, "η": {"r²SCAN": 0.87, "LAK": 0.83, "HSE06": 0.91}}, {"nucleus": "⁶⁷Zn of atom 71", "is": "the most changed metal within 4 Å", "neighbours": "O at 1.99, 2.01, 2.08 and 2.08 Å; nearest metal Ga at 2.86 Å", "from_the_defect_Å": 2.27, "in_the_perfect_film": "O at 1.90, 1.93, 2.06 and 2.14 Å; nearest metal Ga at 3.03 Å", "moved_from_there_Å": 1.02, "in_the_perfect_film_in_r²SCAN": {"C_Q_MHz": -24.3, "η": 0.53}, "C_Q_MHz": {"r²SCAN": -17.4, "LAK": -17.5, "HSE06": -18.2}, "η": {"r²SCAN": 0.55, "LAK": 0.54, "HSE06": 0.51}}], "other_atoms_within_4_Å": {"columns": "the atom (and its neighbours), its distance from the defect in Å, C_Q in MHz in the perfect film in r²SCAN, the same here in r²SCAN, LAK and HSE06, and η here in r²SCAN", "rows": ["O 113 (Ga2Zn) 2.67 5.16 5.03 4.78 5.16 0.52", "O 165 (InGaZn, was InGaZn2) 2.93 -1.94 2.82 2.63 2.96 0.85", "Zn 51 (4 O) 2.97 31.1 33.0 33.6 33.7 0.67", "O 95 (Ga2Zn2, was Ga2Zn) 3.24 4.69 2.23 2.21 2.29 0.64", "O 123 (Ga2Zn) 3.32 4.74 4.80 4.37 5.00 0.55", "O 138 (InGaZn2) 3.34 -3.08 -2.45 -2.27 -2.57 0.69", "O 77 (GaZn2) 3.34 4.02 4.58 4.32 4.71 0.38", "Ga 32 (4 O) 3.35 16.0 8.4 8.3 8.7 0.88", "O 114 (GaZn2) 3.46 4.85 4.28 3.82 4.54 0.51", "Zn 49 (4 O) 3.48 -23.4 22.7 23.2 23.3 0.58", "O 121 (InGaZn) 3.51 4.87 4.87 4.43 5.11 0.33", "O 133 (InGaZn) 3.56 5.10 3.99 3.64 4.16 0.76", "Ga 43 (4 O) 3.60 -11.5 13.2 13.2 13.8 0.07", "Zn 52 (4 O) 3.67 40.2 42.0 42.6 42.4 0.93", "Ga 35 (5 O) 3.77 23.1 12.8 13.0 13.2 0.53", "Zn 65 (4 O) 3.94 -31.8 24.1 24.6 -24.9 1.00"]}, "run_times": ["r²SCAN ground state, with core levels and field gradients, in VASP, 2 runs (167 to 168 atoms): 660 to 1,333 s each on 16 vCPUs (AMD EPYC).", "LAK ground state, with core levels and field gradients, in VASP (167 atoms): 1,247 s on 16 vCPUs (Intel Xeon).", "HSE06 ground state, with core levels and field gradients, in VASP (167 atoms): 4,294 s on 16 vCPUs (AMD EPYC)."]}